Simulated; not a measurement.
{"formula": "Ta4NbSe10", "space_group": "R3m", "property": "relaxed structure and formation energy", "method": {"name": "r²SCAN+rVV10", "program": "dft", "known_error": "On layered crystals in our tests, it missed measured formation enthalpies by 0.08 eV per atom and volumes by 1.9% on average. Its competing phases and elements may have used any of our builds. Put on one zero, their energies agreed within 0.13 meV per atom in nine of ten, but about one magnetic run in fifty ended in another state."}, "notes": ["A learned potential took the relaxation's first steps, and DFT finished it. No distortion of lower symmetry was looked for, except any that an order of spins or orbitals brings, so the crystal may be unstable against one.", "The values with spin–orbit coupling rest on a further run, with no atom moved and the spins started along c. All the others leave it out.", "The hull is built from a list of measured and predicted phases of these elements, in the same method. Most of those were relaxed by a learned potential and then loosely by DFT, which in a few left the potential's cell as it was.", "In our tests the cohesive energies of 22 transition metals missed by 0.4 eV per atom on average, and a compound carries its elements' errors in proportion.", "The states at the Fermi level are averaged over about 0.1 eV.", "A label such as Ta1 counts that element's sites, in the structure's order.", "The formation energy is relative to bcc Ta, bcc Nb and trigonal Se.", "Our list of phases has no other structure of this formula, so none was compared.", "r²SCAN+rVV10 can give a metal moments that are too large, or that the real one lacks, and can choose the wrong order."], "caution": "Some of these results are doubtful; see the notes after them.", "structure": {"cell": {"a": 3.458, "c": 97.292}, "sites": [["Ta", "3a", 0, 0, 0], ["Ta", "3a", 0, 0, 0.1999], ["Ta", "3a", 0, 0, 0.4], ["Ta", "3a", 0, 0, 0.6], ["Nb", "3a", 0, 0, 0.8], ["Se", "3a", 0, 0, 0.0496], ["Se", "3a", 0, 0, 0.0838], ["Se", "3a", 0, 0, 0.2495], ["Se", "3a", 0, 0, 0.2838], ["Se", "3a", 0, 0, 0.4495], ["Se", "3a", 0, 0, 0.4839], ["Se", "3a", 0, 0, 0.6496], ["Se", "3a", 0, 0, 0.6838], ["Se", "3a", 0, 0, 0.8495], ["Se", "3a", 0, 0, 0.8837]], "relaxed_in": "r²SCAN+rVV10", "before_relaxation": {"source": "a guess, made by putting other elements into another crystal's structure, and relaxing or resizing it with learned potentials", "space_group": "R3m", "cell": {"a": 3.481, "c": 101.248}, "sites": [["Ta", "3a", 0, 0, 0], ["Ta", "3a", 0, 0, 0.1998], ["Ta", "3a", 0, 0, 0.4001], ["Ta", "3a", 0, 0, 0.6], ["Nb", "3a", 0, 0, 0.8], ["Se", "3a", 0, 0, 0.0505], ["Se", "3a", 0, 0, 0.0831], ["Se", "3a", 0, 0, 0.2503], ["Se", "3a", 0, 0, 0.283], ["Se", "3a", 0, 0, 0.4502], ["Se", "3a", 0, 0, 0.4831], ["Se", "3a", 0, 0, 0.6504], ["Se", "3a", 0, 0, 0.683], ["Se", "3a", 0, 0, 0.8502], ["Se", "3a", 0, 0, 0.8828]]}}, "values": {"formation_energy_eV_per_atom": -0.952, "energy_above_hull_meV_per_atom": 1, "cohesive_energy_eV_per_atom": 5.43, "band_gap_eV": 0.0, "states_at_fermi_level_per_eV_per_atom": 0.44, "unenhanced_sommerfeld_coefficient_mJ_per_K2_per_mol_of_atoms": 1.04, "density_g_per_cm3": 7.94, "volume_Å3_per_atom": 22.39, "magnetic_order": "ferromagnetic", "kind_of_order_is_decided_in_this_method": false, "net_moment_μB_per_formula_unit": 4.04, "formation_energy_with_spin_orbit_eV_per_atom": -0.95, "band_gap_with_spin_orbit_eV": 0.0, "states_at_fermi_level_with_spin_orbit_per_eV_per_atom": 0.52, "dimensions_of_bonding": 2, "is_polar": true, "nearest_neighbours_Å": {"Nb–Se": 2.6, "Ta–Se": 2.6}, "neighbours": {"Ta1, Ta2, Ta3 and Ta4": "6 Se at 2.60 Å and 6 Ta at 3.46 Å [TaSe₆ trigonal prism]", "Nb": "6 Se (3 at 2.60 and 3 at 2.61 Å) and 6 Nb at 3.46 Å [NbSe₆ trigonal prism]", "Se1, Se2, Se3, Se4, Se7, Se8, Se9 and Se10": "3 Ta at 2.60 Å", "Se5 and Se6": "3 Nb at 2.60 to 2.61 Å"}, "lowest_mixture_of_other_formulas": [{"formula": "TaSe2", "space_group": "P6_3/mmc", "share_of_atoms": 0.733, "formation_energy_eV_per_atom": -0.938, "structure_is_from": "the Materials Project"}, {"formula": "TaNb3Se8", "space_group": "Pm", "share_of_atoms": 0.267, "formation_energy_eV_per_atom": -0.993, "structure_is_by_analogy": true}], "energy_above_that_mixture_meV_per_atom": 1}, "notes_on_the_results": {"notes": ["Through its 6 Se, each Ta shares edges with 6 Ta. Through its 6 Se, Nb shares edges with 6 Nb.", "The strongest bonds, judged by their lengths, form layers, and the shortest contact between those is Se–Se at 3.72 Å.", "The relaxed crystal is itself among the listed phases, one built by analogy with a form of Ta₄MoSe₁₀.", "The magnetic order is undecided, since the lowest states are too close to rank with confidence."]}, "run_times": {"relaxation_and_ground_state": ["The learned potential PET-MAD, first guess at the structure, which DFT may not use (15 atoms): 13 s on 4 vCPUs (AMD EPYC).", "r²SCAN+rVV10 single point, 2 runs (15 atoms): 15 s (100 k-points, light settings) and 28 s (49 k-points, spin-polarised) on 4 vCPUs (AMD EPYC).", "r²SCAN+rVV10 single point, 42 runs (spin-polarised, light settings): from 11 s (15 atoms, 100 k-points) to 88 s (30 atoms, 100 k-points) on 16 vCPUs (AMD EPYC), summing to 23 min.", "r²SCAN+rVV10 relaxation, 7 runs (spin-polarised): from 38 s (15 atoms, 121 k-points, 7 steps) to 2.3 min (30 atoms, 196 k-points, 4 steps) on 16 vCPUs (AMD EPYC), summing to 10 min.", "r²SCAN+rVV10 single point with band energies, 3 runs (15 atoms, 392 k-points, spin-polarised): from 45 s (bands at 19 k-points) to 74 s (bands at 91 k-points) on 16 vCPUs (AMD EPYC), summing to 2.8 min.", "r²SCAN+rVV10 single point with density of states (15 atoms, 100 k-points, 800-point k-mesh for the density of states, spin-polarised): 35 s on 16 vCPUs (AMD EPYC).", "r²SCAN+rVV10+SOC single point with density of states (15 atoms, 100 k-points, 800-point k-mesh for the density of states): 2.4 min on 16 vCPUs (AMD EPYC).", "Together these used 10 vCPU-hours."]}}